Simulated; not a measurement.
{"formula": "CaAgAlF6", "space_group": "P-31c", "property": "electric field gradients and quadrupole couplings", "method": {"name": "r²SCAN", "program": "dft", "known_error": "In our tests on 74 crystals, 83 quadrupole couplings of various elements lay typically 10% from the measured ones, and within 25% four times in five, though small ones can be far off."}, "notes": ["The gradients are for atoms at rest. Vzz is the tensor's principal value of largest size. A coupling is the size of eQVzz/h, for the isotope's tabulated quadrupole moment Q (Stone, IAEA, INDC(NDS)-0833, 2021).", "The remaining notes are on the crystal's structure and ground state.", "r²SCAN puts Cu's and Ag's filled d levels too high, so such a compound's gap is typically 1 to 2 eV too narrow, and can close."], "caution": "Some of these results are doubtful; see the notes after them.", "structure": {"cell": {"a": 5.544, "c": 9.011}, "sites": [["Ag", "2c", "1/3", "2/3", 0.25], ["Ca", "2b", 0, 0, 0], ["Al", "2d", "2/3", "1/3", 0.25], ["F", "12i", 0.0812, 0.3861, 0.6327]], "relaxed_in": "r²SCAN", "starting_structure": "a calculated one from the Open Quantum Materials Database"}, "values": {"sites": {"Ag": {"Vzz_1e21_V_per_m2": 4.82, "asymmetry": 0.0}, "Ca": {"Vzz_1e21_V_per_m2": 1.84, "asymmetry": 0.0, "isotope": "43Ca", "quadrupole_coupling_size_MHz": 1.81, "highest_NQR_line_MHz": 0.389}, "Al": {"Vzz_1e21_V_per_m2": -0.147, "asymmetry": 0.0, "Vzz_axis": "along c", "isotope": "27Al", "quadrupole_coupling_size_MHz": 0.52, "highest_NQR_line_MHz": 0.156}, "F": {"Vzz_1e21_V_per_m2": 6.26, "asymmetry": 0.87}}}, "ground_state": {"method": "r²SCAN", "program": "dft", "energy_above_hull_meV_per_atom": 48, "magnetic_order": "none"}, "notes_on_the_results": {"notes": ["By Löwdin's projections, Al's p orbital along the axis of Vzz holds 0.37 electrons, and the two across it 0.38 each on average. These counts move charge from anions to cations, so they compare only between sites with like neighbours, and to about 0.03 electron. In our tests an imbalance of under 0.2 electron followed the gradient poorly.", "Where the asymmetry is near 1, Vzz's sign and axis say little."]}, "run_times": {"this_property": ["r²SCAN single point with electric field gradients (18 atoms, 196 k-points): 16 s on 4 vCPUs (Intel Xeon).", "r²SCAN single point (18 atoms, 196 k-points): 19 s on 4 vCPUs (Intel Xeon).", "Together these used 2.3 vCPU-minutes."]}}